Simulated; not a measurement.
{"formula": "C16H17BrO4", "space_group": "P2_1", "property": "spin–orbit splittings at the band edges", "method": {"name": "r²SCAN with spin–orbit coupling", "program": "dft", "known_error": "In our tests on 11 semiconductors with no atom heavier than tellurium, r²SCAN's split-off energies were typically 5% under the measured ones (in Carrier and Wei, arXiv:cond-mat/0403409), while its gaps are usually too narrow, and its spin splittings have had only one test against measurement (Sakano et al., arXiv:1205.3005)."}, "notes": ["The bands, and so the gap, were made self-consistent with spin–orbit coupling, with no atom moved.", "Coordinates of k are in the reciprocal axes of the conventional cell.", "The remaining notes are on the crystal's structure and ground state.", "In a crystal of molecules, the gap in r²SCAN+rVV10 was typically 35 to 45% narrower than by G₀W₀ in our tests."], "structure": {"cell": {"a": 11.144, "b": 6.892, "c": 11.193, "beta": 117.78}, "sites": [["C", "2a", 0.0316, 0, 0.4236], ["C", "2a", 0.03, 0.6981, 0.9375], ["C", "2a", 0.0312, 0.6767, 0.0614], ["C", "2a", 0.0994, 0.4889, 0.7075], ["C", "2a", 0.1408, 0.6832, 0.787], ["C", "2a", 0.1501, 0.6183, 0.1722], ["C", "2a", 0.1463, 0.6633, 0.9241], ["C", "2a", 0.2668, 0.052, 0.5078], ["C", "2a", 0.264, 0.6036, 0.0367], ["C", "2a", 0.2669, 0.5802, 0.1614], ["C", "2a", 0.2746, 0.7228, 0.7879], ["C", "2a", 0.2929, 0.0536, 0.8903], ["C", "2a", 0.306, 0.571, 0.7302], ["C", "2a", 0.3627, 0.0828, 0.4493], ["C", "2a", 0.35, 0.9029, 0.8331], ["C", "2a", 0.4266, 0.528, 0.7127], ["H", "2a", 0.0602, 0.2028, 0.9299], ["H", "2a", 0.0629, 0.2407, 0.1501], ["H", "2a", 0.0664, 0.7946, 0.73], ["H", "2a", 0.086, 0.3741, 0.7676], ["H", "2a", 0.1896, 0.0886, 0.8137], ["H", "2a", 0.2861, 0.9975, 0.9782], ["H", "2a", 0.2733, 0.1657, 0.5783], ["H", "2a", 0.2828, 0.9124, 0.5587], ["H", "2a", 0.3433, 0.2212, 0.396], ["H", "2a", 0.3562, 0.5745, 0.03], ["H", "2a", 0.3593, 0.5316, 0.2471], ["H", "2a", 0.3557, 0.1836, 0.9177], ["H", "2a", 0.3525, 0.9664, 0.379], ["H", "2a", 0.3978, 0.5173, 0.6051], ["H", "2a", 0.467, 0.0835, 0.5306], ["H", "2a", 0.5023, 0.641, 0.7588], ["H", "2a", 0.4678, 0.3866, 0.758], ["O", "2a", 0.0451, 0.9605, 0.5342], ["O", "2a", 0.1303, 0.054, 0.3956], ["O", "2a", 0.2096, 0.4319, 0.6822], ["O", "2a", 0.4529, 0.9376, 0.822], ["Br", "2a", 0.1481, 0.5752, 0.3395]], "relaxed_in": "r²SCAN+rVV10", "starting_structure": "a measured one from the Crystallography Open Database"}, "values": {"r²SCAN_gap_without_the_coupling_eV": 3.51, "r²SCAN_gap_with_the_coupling_eV": 3.51, "valence_top_at": "near k = (0.5, 0, −0.13)", "conduction_bottom_at": "near k = (0.17, 0, 0.42)", "valence_spin_splitting_meV": 3, "valence_spin_splitting_coefficient_α_eV_Å": "under 0.05", "conduction_spin_splitting_meV": 0}, "ground_state": {"method": "r²SCAN+rVV10", "program": "dft", "energy_above_hull_meV_per_atom": 208, "magnetic_order": "none"}, "notes_on_the_results": {"notes": ["Without the coupling, neither edge is a threefold level that lies clear of the other bands, so no split-off energy is given.", "Spins at the valence edge: the band's two branches lie 2.7 meV apart. The edge lies 0.079 Å⁻¹ from the zone-boundary point k = (0.5, 0, 0), where time reversal makes them meet, and under 1 meV higher than the band there. Near that point they have no splitting that is linear in k, or one with a coefficient under 0.05 eV Å. The fit gives about 0.018, which is too small to be resolved here.", "Spins at the conduction edge: the band's two branches lie within 1 meV of each other. The edge lies 0.094 Å⁻¹ from the zone-boundary point k = (0, 0, 0.5), where time reversal makes them meet, and 1.9 meV lower than the band there. That is more than the splitting, so the edge has been moved by something else, and no linear coefficient describes it.", "The remaining notes are on the crystal's structure and ground state.", "Its volume ends 9% smaller and its cell's b ends 6% shorter than in the measured structure from which it began. The calculation leaves out thermal and zero-point expansion."]}, "run_times": {"this_property": ["r²SCAN single point, 2 runs (76 atoms): 17 s (12 k-points) and 33 s (48 k-points) on 16 vCPUs (Intel Xeon).", "r²SCAN single point with band energies, 2 runs (76 atoms, 12 k-points): 51 s (bands at 60 k-points) and 53 s (bands at 34 k-points) on 16 vCPUs (Intel Xeon).", "r²SCAN+SOC single point with band energies (76 atoms, 12 k-points, with a search for the band edges over many further k-points): 9.2 min on 16 vCPUs (Intel Xeon).", "Together these used 3.1 vCPU-hours."]}}